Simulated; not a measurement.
{"formula": "RbMgP", "space_group": "P4/nmm", "property": "spin–orbit splittings at the band edges", "method": {"name": "r²SCAN with spin–orbit coupling", "program": "dft", "known_error": "In our tests on 11 semiconductors with no atom heavier than tellurium, r²SCAN's split-off energies were typically 5% under the measured ones (in Carrier and Wei, arXiv:cond-mat/0403409), while its gaps are usually too narrow, and its spin splittings have had only one test against measurement (Sakano et al., arXiv:1205.3005)."}, "notes": ["The bands, and so the gap, were made self-consistent with spin–orbit coupling, with no atom moved.", "The crystal has an inversion, which with time reversal keeps every level twofold, so no band's spins are split.", "The remaining notes are on the crystal's structure and ground state.", "The gap in r²SCAN+rVV10 is typically 20 to 30% too narrow, by our tests."], "values": {"r²SCAN_gap_without_the_coupling_eV": 2.18, "r²SCAN_gap_with_the_coupling_eV": 2.16, "valence_top_at": "Z", "conduction_bottom_at": "Γ", "valence_spin_splitting_meV": 0, "valence_spin_splitting_coefficient_α_eV_Å": 0, "conduction_spin_splitting_meV": 0, "conduction_spin_splitting_coefficient_α_eV_Å": 0}, "structure": {"origin_choice": 2, "cell": {"a": 4.48, "c": 7.855}, "sites": [["Rb", "2c", 0.25, 0.25, 0.3616], ["Mg", "2a", 0.75, 0.25, 0], ["P", "2c", 0.25, 0.25, 0.824]], "relaxed_in": "r²SCAN+rVV10", "starting_structure": "a calculated one, made by putting other elements into a structure from the Materials Project or the Crystallography Open Database and relaxing it with the learned potential PET-OMat"}, "ground_state": {"method": "r²SCAN+rVV10", "program": "dft", "energy_above_hull_meV_per_atom": 0, "magnetic_order": "none"}, "notes_on_the_results": {"notes": ["Without the coupling, neither edge is a threefold level that lies clear of the other bands, so no split-off energy is given."]}, "run_times": {"this_property": ["r²SCAN single point, 2 runs (6 atoms): 5 s (75 k-points) and 7 s (294 k-points) on 4 vCPUs (AMD EPYC).", "r²SCAN single point with band energies, 4 runs (6 atoms, 75 k-points): from 4 s (bands at 5 k-points) to 7 s (bands at 64 k-points) on 4 vCPUs (AMD EPYC), summing to 21 s.", "r²SCAN+SOC single point with band energies (6 atoms, 75 k-points, with a search for the band edges over many further k-points): 6 s on 16 vCPUs (AMD EPYC).", "Together these used 3.8 vCPU-minutes."]}}